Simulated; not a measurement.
{"formula": "Sc3PTe2", "space_group": "C2/m", "property": "relaxed structure and formation energy", "method": {"name": "r²SCAN", "program": "dft", "known_error": "On compounds other than oxides and halides in our tests, it missed measured formation enthalpies by 0.06 eV per atom and volumes by 1.6% on average. Its competing phases and elements may have used any of our builds. Put on one zero, their energies agreed within 0.13 meV per atom in nine of ten, but about one magnetic run in fifty ended in another state."}, "notes": ["A learned potential took the relaxation's first steps, and DFT finished it. No distortion of lower symmetry was looked for, except any that an order of spins or orbitals brings, so the crystal may be unstable against one.", "The values with spin–orbit coupling rest on a further run, with no atom moved. All the others leave it out.", "The hull is built from a list of measured and predicted phases of these elements, in the same method. Most of those were relaxed by a learned potential and then loosely by DFT, which in a few left the potential's cell as it was.", "In our tests the cohesive energies of 22 transition metals missed by 0.4 eV per atom on average, and a compound carries its elements' errors in proportion.", "The states at the Fermi level are averaged over about 0.1 eV.", "A label such as Sc1 counts that element's sites, in the structure's order.", "The formation energy is relative to hcp Sc (ferromagnetic in r²SCAN, unlike the real metal; the moments lower that metal by about 40 meV per Sc atom), black P (measured enthalpies usually start from red P or else from white P, which lies higher) and trigonal Te.", "Our list of phases has no other structure of this formula, so none was compared."], "structure": {"cell": {"a": 6.939, "b": 11.994, "c": 7.068, "beta": 109.16}, "sites": [["Sc", "4i", 0.2934, 0, 0.79], ["Sc", "8j", 0.2457, 0.3184, 0.7852], ["P", "4g", 0, 0.3322, 0], ["Te", "2a", 0, 0, 0], ["Te", "2d", 0, 0.5, 0.5], ["Te", "4h", 0, 0.1588, 0.5]], "relaxed_in": "r²SCAN", "before_relaxation": {"source": "a calculated one from the Alexandria database", "space_group": "C2/m", "cell": {"a": 6.931, "b": 11.995, "c": 7.079, "beta": 109.12}, "sites": [["Sc", "4i", 0.2942, 0, 0.7912], ["Sc", "8j", 0.2455, 0.3182, 0.7852], ["P", "4g", 0, 0.3319, 0], ["Te", "2a", 0, 0, 0], ["Te", "2d", 0, 0.5, 0.5], ["Te", "4h", 0, 0.1578, 0.5]]}}, "values": {"formation_energy_eV_per_atom": -1.489, "energy_above_hull_meV_per_atom": 36, "cohesive_energy_eV_per_atom": 4.82, "band_gap_eV": 0.0, "states_at_fermi_level_per_eV_per_atom": 0.58, "unenhanced_sommerfeld_coefficient_mJ_per_K2_per_mol_of_atoms": 1.36, "density_g_per_cm3": 5.03, "volume_Å3_per_atom": 23.15, "magnetic_order": "none", "formation_energy_with_spin_orbit_eV_per_atom": -1.482, "band_gap_with_spin_orbit_eV": 0.0, "states_at_fermi_level_with_spin_orbit_per_eV_per_atom": 0.58, "dimensions_of_bonding": 3, "is_polar": false, "nearest_neighbours_Å": {"Sc–P": 2.63, "Sc–Te": 2.86}, "neighbours": {"Sc1": "2 P at 2.63 Å, 4 Te (1 at 2.86, 1 at 2.89 and 2 at 3.04 Å) and 1 Sc at 3.38 Å [ScP₂Te₄ octahedron, angles 78 to 100°]", "Sc2": "2 P at 2.63 Å, 4 Te at 2.89 to 3.10 Å and 1 Sc at 3.43 Å [ScP₂Te₄ octahedron, angles 80 to 99°]", "P": "6 Sc at 2.63 Å", "Te1": "6 Sc (2 at 2.89 and 4 at 2.90 Å)", "Te2": "6 Sc (2 at 2.86 and 4 at 3.08 Å)", "Te3": "6 Sc (2 at 2.89, 2 at 3.04 and 2 at 3.10 Å)"}, "lowest_mixture_of_other_formulas": [{"formula": "Sc2PTe", "space_group": "P6_3/mmc", "share_of_atoms": 0.667, "formation_energy_eV_per_atom": -1.615, "structure_is_by_analogy": true}, {"formula": "ScTe", "space_group": "P6_3/mmc", "share_of_atoms": 0.333, "formation_energy_eV_per_atom": -1.342, "structure_is_from": "the Materials Project"}], "energy_above_that_mixture_meV_per_atom": 36}, "notes_on_the_results": {"notes": ["Through its 2 P and 4 Te, each Sc shares edges with 12 Sc, and corners with 6 Sc (Sc–P/Te–Sc 170 to 180°).", "The relaxed crystal is itself among the listed phases, one from Alexandria.", "No lower state came from starting with parallel or opposed spins. The first, coarse run had moments, which died in the relaxation."]}, "run_times": {"relaxation_and_ground_state": ["The learned potential PET-MAD, first guess at the structure, which DFT may not use (12 atoms): 12 s on 4 vCPUs (AMD EPYC).", "r²SCAN single point, 3 runs (12 atoms): from 15 s (5×5×5 k-mesh, light settings) to 20 s (32 k-points, spin-polarised) on 4 vCPUs (AMD EPYC), summing to 53 s.", "r²SCAN single point, 9 runs: from 8 s (12 atoms, 5×5×5 k-mesh, spin-polarised, light settings) to 19 s (24 atoms, 72 k-points, spin-polarised, light settings) on 16 vCPUs (AMD EPYC), summing to 2.0 min.", "r²SCAN relaxation, 2 runs (12 atoms, 135 k-points, spin-polarised, 5 steps): 36 to 40 s each on 16 vCPUs (AMD EPYC).", "r²SCAN single point with band energies (12 atoms, 180 k-points, bands at 222 k-points): 16 s on 16 vCPUs (AMD EPYC).", "r²SCAN single point with density of states (12 atoms, 84 k-points, 672-point k-mesh for the density of states): 19 s on 16 vCPUs (AMD EPYC).", "r²SCAN+SOC single point with density of states (12 atoms, 84 k-points, 672-point k-mesh for the density of states): 63 s on 16 vCPUs (AMD EPYC).", "Together these used 84 vCPU-minutes."]}}